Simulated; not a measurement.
{"material": "amorphous SiO₂/largely crystalline HfO₂ with an oxide layer of 50% Pr and 50% Zr", "family": "dipole layers between amorphous silica and largely crystalline hafnia", "design": {"dopant": "Zr", "codopant": "Pr", "share": 50}, "added_cations_1e14_per_cm2": {"Pr": 3.63, "Zr": 3.63}, "method": "Learned potentials made this structure. NEP89 quenched the two films, and PET-MAD relaxed them, and then, with every mass set to 25 u, melted the middle of the stack at 5000 K, held it at 3200 K for 4.5 ps, cooled it to 1400 K in 9 ps and then to 100 K, and relaxed it. r²SCAN in our DFT code at 500 eV (PAW, Γ point, dipole correction) then relaxed it for up to 12 steps, towards 0.12 eV/Å. Atoms tagged 0 stayed where the potentials put them, and those tagged 2 moved as one body. The undoped stacks' and crystalline oxides' values were calculated beforehand in our DFT code, with the same PAW files. A threshold shift is the vacuum step of a blank, which is the same stack with a layer of HfO₂, less this stack's. The learned potential is poor for open 4f shells, so it melted La in place of Pr, and only the DFT relaxation tells the two apart. There Pr is trivalent, with its 4f electrons held in the core, so their levels are left out of the gap.", "check_against_measurements": "This method missed its check: for six elements, differences between mean shifts were 0.32 V off, where 0.25 was allowed and predicting no change gives 0.44. That supports a large change's direction, and not its size. The other quantities are unchecked. No measured shift was compared for Pr. No measured shift was compared for Zr.", "limits": "There is no silicon channel, gate metal or fixed charge, and the layer was put at the interface by hand. The potentials have no explicit long-range electrostatics. PET-MAD's energies favour large dipoles more than r²SCAN's do, so it probably exaggerates differences between layers. The slab's free faces can set its gap. The melt's height is fixed by an assumed volume for each oxide, which the added thickness mostly repeats.", "note": "This is one small glass. Its step scatters from glass to glass by 0.6 to 1.2 V, depending on the layer, so only the mean of many is a prediction. A state's shares are as our DFT code divides it among the atoms, and another division would give other shares.", "caution": "Some of these results are doubtful; see the notes after them.", "zero_of_the_shifts": "The blank only adds HfO₂ to HfO₂, which should shift nothing, yet its vacuum step lies 0.26 ± 0.05 V from that of the stack with no layer, for an unknown cause. So the zero of these shifts is unsure by about that much, and those from the blank were mostly more negative than the measured ones.", "threshold_shift_of_all_cells_V": {"mean": -0.477, "standard_error": 0.066, "cells": 127, "mean_from_the_stack_with_no_layer": -0.214}, "r2SCAN": {"vacuum_step_hafnia_less_silica_eV": -0.717, "slab_gap_eV": 4.162, "highest_filled_state_shares": {"O": 0.96, "Si": 0.0, "Hf": 0.04, "Zr": 0.0, "Pr": 0.0}, "lowest_empty_state_shares": {"O": 0.45, "Si": 0.01, "Hf": 0.13, "Zr": 0.17, "Pr": 0.24}, "threshold_shift_V": -0.513, "largest_force_left_eV_per_angstrom": 0.076, "dopants": {"Pr": {"effective_coordination_number": 5.93, "oxygen_bond_angstrom": 2.478, "share_of_its_oxygens_on_Si": 0.27, "share_of_its_oxygens_on_Hf": 0.73}, "Zr": {"effective_coordination_number": 4.78, "oxygen_bond_angstrom": 2.044, "share_of_its_oxygens_on_Si": 0.32, "share_of_its_oxygens_on_Hf": 0.63}}, "Si_O_Si_bridges": 44, "oxygens_on_one_Si": 8, "O_O_bonds": 0}, "structure_from_the_learned_potentials": {"cell_angstrom": [10.5, 10.5, 29.0], "elements": "O Si O O Si Si O O O O O Si O Si O Si O O Si O O O O Si Si O Si O Si O Si O O O Si Si O O Si O O O Si O Si O Si Si Si O O O Si Si O O O Si O O O O O O O Si O O O O O O O O O Hf Hf O O O O O O O O Hf O O O O O O O Hf O O O O O O Hf Hf O O O O Hf O Hf Hf O O O Hf Hf O O O O Hf O O O Hf O Hf O O O Hf Hf Hf O Hf O Hf O Hf Hf Hf Hf O O Hf Zr O Zr O Zr O O Pr O O Pr O Pr O Zr O O O Pr O O O", "tags": "1000001100100110001011011011110010101011100100010011000011100010000010102122111222221221122212122111122111111221111212211121222222222211112211111111111111111111111111", "positions_angstrom": [[8.579, 9.277, 9.403], [5.124, 1.172, 6.037], [5.323, 3.706, 8.375], [8.865, 1.651, 5.74], [7.66, 2.62, 6.259], [10.136, 1.412, 6.71], [6.979, 10.195, 11.037], [3.762, 0.381, 10.335], [8.237, 4.099, 6.007], [4.528, 6.225, 8.381], [0.263, 8.482, 12.046], [8.641, 9.618, 7.867], [7.549, 8.554, 5.016], [3.45, 0.89, 11.866], [3.767, 2.959, 15.301], [0.167, 6.698, 8.401], [8.772, 8.165, 7.165], [3.753, 8.69, 8.842], [2.914, 10.004, 9.228], [9.89, 0.076, 7.589], [9.6, 4.005, 10.175], [4.596, 0.984, 12.994], [0.75, 8.021, 7.605], [9.737, 7.417, 11.357], [1.793, 8.913, 11.593], [2.434, 0.303, 7.901], [7.372, 8.797, 10.359], [8.164, 7.818, 11.384], [2.163, 3.367, 10.637], [3.187, 4.176, 9.68], [5.025, 7.752, 8.426], [9.002, 6.321, 5.197], [6.328, 1.96, 10.119], [10.246, 2.674, 7.739], [8.784, 8.824, 15.252], [6.013, 2.256, 8.572], [2.883, 7.745, 11.797], [3.163, 4.462, 6.978], [10.024, 2.606, 9.404], [1.302, 4.435, 11.528], [2.848, 5.2, 14.297], [3.552, 1.296, 5.657], [1.809, 5.321, 6.676], [1.638, 9.447, 10.068], [9.44, 5.14, 6.225], [1.423, 5.681, 8.229], [2.34, 0.419, 6.291], [10.18, 4.443, 11.652], [8.935, 7.883, 5.557], [7.305, 10.165, 7.143], [2.308, 10.272, 12.447], [10.297, 8.518, 15.829], [4.047, 4.688, 8.37], [1.264, 8.144, 6.056], [5.156, 1.198, 7.675], [0.493, 4.634, 5.955], [6.192, 8.023, 9.562], [7.564, 1.231, 10.916], [8.962, 1.501, 10.025], [9.471, 5.82, 7.703], [0.996, 1.225, 5.886], [10.416, 8.448, 5.152], [9.719, 5.963, 12.093], [2.024, 6.709, 5.809], [6.22, 2.295, 5.547], [6.49, 9.203, 6.094], [7.465, 2.416, 7.863], [5.609, 8.139, 6.95], [10.305, 7.086, 9.892], [2.268, 9.375, 5.769], [1.076, 2.39, 9.895], [5.518, 10.246, 5.36], [4.29, 5.087, 23.934], [0.146, 4.953, 20.264], [6.774, 10.336, 22.167], [8.249, 3.336, 23.554], [4.362, 6.713, 19.858], [4.51, 7.107, 15.403], [0.655, 3.308, 18.349], [1.524, 3.333, 22.168], [4.292, 8.585, 23.931], [6.771, 3.337, 22.171], [9.496, 3.344, 21.966], [4.292, 1.586, 23.931], [4.201, 10.209, 15.514], [5.659, 5.087, 22.461], [4.249, 10.338, 21.974], [5.596, 1.54, 20.332], [8.904, 3.02, 15.554], [1.524, 6.833, 22.17], [1.85, 1.581, 23.981], [9.544, 1.588, 23.92], [0.252, 6.837, 17.912], [0.411, 5.083, 22.453], [7.962, 9.092, 19.149], [7.104, 8.587, 23.982], [1.849, 5.08, 23.983], [0.126, 1.56, 20.257], [0.14, 8.722, 20.344], [2.536, 10.024, 19.172], [1.177, 8.534, 18.656], [0.414, 8.582, 22.451], [4.246, 6.838, 21.976], [5.68, 5.176, 20.285], [8.932, 10.337, 14.654], [2.371, 8.456, 16.917], [7.28, 3.319, 16.845], [10.345, 5.499, 15.118], [9.376, 10.286, 19.886], [0.414, 1.582, 22.45], [7.105, 1.585, 23.981], [0.113, 10.273, 18.246], [2.019, 7.851, 14.384], [4.346, 10.471, 19.87], [4.728, 3.339, 19.661], [1.85, 8.584, 23.982], [6.244, 3.349, 14.897], [6.773, 6.836, 22.172], [1.527, 10.333, 22.165], [1.522, 1.356, 18.529], [1.737, 1.384, 16.598], [8.309, 1.323, 18.796], [9.542, 5.088, 23.927], [9.605, 3.348, 19.708], [9.544, 8.584, 23.922], [8.25, 6.834, 23.555], [4.244, 3.341, 21.976], [9.497, 6.837, 21.966], [7.102, 5.086, 23.984], [2.995, 3.332, 23.56], [8.25, 10.334, 23.552], [5.661, 1.585, 22.46], [9.5, 10.336, 21.966], [2.996, 10.332, 23.557], [5.092, 8.596, 20.369], [4.321, 8.576, 16.7], [5.261, 10.019, 18.078], [1.506, 5.301, 18.745], [2.996, 6.832, 23.56], [5.662, 8.586, 22.459], [1.044, 6.817, 15.861], [6.872, 5.326, 16.324], [3.295, 4.785, 19.46], [4.857, 4.822, 15.231], [3.535, 6.826, 13.521], [2.44, 7.123, 19.417], [7.183, 10.446, 17.736], [6.688, 1.292, 16.281], [5.035, 1.534, 14.898], [0.549, 1.6, 14.062], [5.273, 7.193, 18.087], [1.48, 10.17, 15.011], [5.548, 3.376, 17.883], [9.584, 3.633, 12.899], [8.173, 5.406, 14.137], [8.31, 4.249, 18.461], [7.558, 6.712, 18.16], [5.353, 5.615, 13.537], [9.095, 1.78, 13.984], [7.696, 8.854, 16.527], [8.324, 7.623, 14.31], [7.789, 1.69, 12.427], [1.326, 3.479, 15.344], [3.278, 1.914, 19.32], [2.91, 2.413, 11.709], [2.092, 5.298, 16.826]]}, "structure_after_r2SCAN": {"cell_angstrom": [10.5, 10.5, 29.0], "elements": "O Si O O Si Si O O O O O Si O Si O Si O O Si O O O O Si Si O Si O Si O Si O O O Si Si O O Si O O O Si O Si O Si Si Si O O O Si Si O O O Si O O O O O O O Si O O O O O O O O O Hf Hf O O O O O O O O Hf O O O O O O O Hf O O O O O O Hf Hf O O O O Hf O Hf Hf O O O Hf Hf O O O O Hf O O O Hf O Hf O O O Hf Hf Hf O Hf O Hf O Hf Hf Hf Hf O O Hf Zr O Zr O Zr O O Pr O O Pr O Pr O Zr O O O Pr O O O", "tags": "1000001100100110001011011011110010101011100100010011000011100010000010102122111222221221122212122111122111111221111212211121222222222211112211111111111111111111111111", "positions_angstrom": [[8.566, 9.295, 9.401], [5.124, 1.172, 6.037], [5.323, 3.706, 8.375], [8.865, 1.651, 5.74], [7.66, 2.62, 6.259], [10.136, 1.412, 6.71], [6.959, 10.197, 11.033], [3.74, 0.385, 10.3], [8.237, 4.099, 6.007], [4.528, 6.225, 8.381], [0.22, 8.504, 12.021], [8.641, 9.618, 7.867], [7.549, 8.554, 5.016], [3.422, 0.89, 11.823], [3.664, 2.995, 15.142], [0.167, 6.698, 8.401], [8.772, 8.165, 7.165], [3.753, 8.69, 8.842], [2.894, 9.992, 9.218], [9.89, 0.076, 7.589], [9.577, 4.014, 10.138], [4.608, 0.963, 12.893], [0.75, 8.021, 7.605], [9.709, 7.423, 11.345], [1.745, 8.933, 11.553], [2.434, 0.303, 7.901], [7.358, 8.807, 10.349], [8.138, 7.812, 11.352], [2.134, 3.365, 10.624], [3.168, 4.164, 9.663], [5.025, 7.752, 8.426], [9.002, 6.321, 5.197], [6.302, 1.957, 10.111], [10.246, 2.674, 7.739], [8.694, 8.825, 15.124], [6.013, 2.256, 8.572], [2.839, 7.768, 11.679], [3.163, 4.462, 6.978], [10.003, 2.601, 9.403], [1.263, 4.433, 11.504], [2.77, 5.254, 14.183], [3.552, 1.296, 5.657], [1.809, 5.321, 6.676], [1.59, 9.477, 10.031], [9.44, 5.14, 6.225], [1.423, 5.681, 8.229], [2.34, 0.419, 6.291], [10.139, 4.449, 11.623], [8.935, 7.883, 5.557], [7.305, 10.165, 7.143], [2.269, 10.29, 12.41], [10.245, 8.572, 15.627], [4.047, 4.688, 8.37], [1.264, 8.144, 6.056], [5.156, 1.198, 7.675], [0.493, 4.634, 5.955], [6.183, 8.024, 9.556], [7.531, 1.237, 10.913], [8.936, 1.504, 10.028], [9.471, 5.82, 7.703], [0.996, 1.225, 5.886], [10.416, 8.448, 5.152], [9.685, 5.966, 12.061], [2.024, 6.709, 5.809], [6.22, 2.295, 5.547], [6.49, 9.203, 6.094], [7.465, 2.416, 7.863], [5.609, 8.139, 6.95], [10.292, 7.096, 9.881], [2.268, 9.375, 5.769], [1.052, 2.381, 9.89], [5.518, 10.246, 5.36], [4.065, 5.176, 23.779], [-0.036, 5.051, 20.118], [6.55, 10.425, 22.012], [8.024, 3.426, 23.398], [4.169, 6.788, 19.716], [4.444, 7.14, 15.292], [0.489, 3.39, 18.21], [1.3, 3.422, 22.013], [4.067, 8.674, 23.776], [6.547, 3.426, 22.016], [9.272, 3.434, 21.811], [4.068, 1.675, 23.776], [4.017, 10.268, 15.376], [5.435, 5.176, 22.306], [4.025, 10.427, 21.819], [5.408, 1.628, 20.18], [8.81, 3.071, 15.498], [1.3, 6.922, 22.015], [1.625, 1.67, 23.826], [9.32, 1.678, 23.765], [0.112, 6.9, 17.726], [0.186, 5.173, 22.298], [7.777, 9.161, 19.045], [6.879, 8.677, 23.827], [1.624, 5.17, 23.828], [-0.075, 1.64, 20.108], [-0.048, 8.811, 20.185], [2.353, 10.104, 19.03], [1.001, 8.608, 18.505], [0.189, 8.671, 22.296], [4.021, 6.928, 21.82], [5.494, 5.257, 20.13], [8.754, 10.353, 14.554], [2.25, 8.517, 16.787], [7.168, 3.332, 16.761], [10.286, 5.523, 14.977], [9.199, 10.365, 19.734], [0.19, 1.672, 22.295], [6.88, 1.674, 23.826], [-0.069, 10.346, 18.083], [1.997, 7.899, 14.25], [4.17, 10.552, 19.708], [4.548, 3.418, 19.496], [1.625, 8.674, 23.826], [6.163, 3.385, 14.792], [6.549, 6.925, 22.016], [1.302, 10.423, 22.01], [1.351, 1.428, 18.393], [1.63, 1.462, 16.486], [8.115, 1.383, 18.593], [9.318, 5.178, 23.772], [9.452, 3.444, 19.577], [9.32, 8.674, 23.767], [8.025, 6.924, 23.4], [4.02, 3.431, 21.821], [9.272, 6.926, 21.811], [6.878, 5.175, 23.829], [2.77, 3.421, 23.405], [8.026, 10.424, 23.396], [5.437, 1.675, 22.305], [9.275, 10.426, 21.811], [2.772, 10.422, 23.402], [4.886, 8.68, 20.221], [4.19, 8.624, 16.556], [5.105, 10.076, 17.918], [1.343, 5.377, 18.603], [2.772, 6.921, 23.405], [5.438, 8.676, 22.304], [0.979, 6.855, 15.695], [6.799, 5.355, 16.184], [3.111, 4.858, 19.346], [4.784, 4.853, 15.127], [3.51, 6.851, 13.395], [2.25, 7.196, 19.28], [7.044, 10.452, 17.582], [6.573, 1.317, 16.141], [4.949, 1.567, 14.798], [0.445, 1.613, 13.971], [5.1, 7.25, 17.952], [1.441, 10.207, 14.915], [5.377, 3.451, 17.709], [9.506, 3.642, 12.846], [8.105, 5.369, 14.072], [8.132, 4.326, 18.357], [7.392, 6.744, 18.028], [5.301, 5.634, 13.437], [9.004, 1.787, 13.96], [7.64, 8.828, 16.431], [8.233, 7.619, 14.196], [7.696, 1.732, 12.41], [1.259, 3.524, 15.231], [3.11, 1.991, 19.161], [2.884, 2.414, 11.691], [1.997, 5.349, 16.704]]}, "notes_on_the_results": {"known_limit": "Where our DFT code holds a lanthanide's 4f shell in the core, it uses pslibrary's PAW files with an added f projector. That projector was set by agreement with VASP, so a repeat in VASP isn't wholly independent. "}, "run_times": ["melt and quench of 2 cells with the learned potential PET-MAD, 64 runs (166 atoms): 2,256 to 5,454 s each on 4 vCPUs (AMD EPYC, Intel Xeon).", "r²SCAN relaxation in our DFT code, 128 runs (166 atoms): 138 to 1,035 s each on 16 vCPUs (AMD EPYC, Intel Xeon).", "HSE06 single point in our DFT code, 4 runs (166 atoms): 427 to 1,024 s each on 16 vCPUs (AMD EPYC, Intel Xeon)."]}